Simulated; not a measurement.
{"formula": "Ca2PdGa3", "space_group": "P6_3/mmc", "property": "optical response and colour of a metal", "method": {"name": "r²SCAN", "program": "dft", "known_error": "In our tests on 21 metals, its reflectance near 633 nm missed the measured one by 4 percentage points in the median, but by 19 to 28 in copper, TiN and AuAl₂, and in an earlier test by 38 in VN."}, "notes": ["The spectrum is that of independent particles, without local fields or spin–orbit coupling. The free electrons' damping isn't calculated, but taken as 0.1 eV. The transitions between bands are smeared by 0.1 eV, and their lifetimes, which would smooth peaks and dips, are left out.", "A reflectance is a flat surface's at normal incidence, and the colour is that of its mirror reflection in daylight. They and ε are means over polarisations. The film is free-standing and has that mean ε, and the sunlight is AM1.5G. The sphere is far smaller than the wavelength, and a value for a range is a mean over photon energy.", "The lowest plasmon is taken as the first energy at which ε₁ rises through zero with an ε₂ under 2, or under 5 if that zero is sharp. The strongest peak of energy loss can lie far higher. Over 8 eV ε₁ often grazes zero, so the plasmon can be many eV wide, and another zero could have counted. Its energy hasn't been tested against measurement."], "structure": {"cell": {"a": 5.54, "c": 8.778}, "sites": [["Ca", "4f", "1/3", "2/3", 0.0581], ["Pd", "2a", 0, 0, 0], ["Ga", "6h", 0.8353, 0.6706, 0.25]], "relaxed_in": "r²SCAN", "starting_structure": "a calculated one from the Alexandria database"}, "values": {"unscreened_plasma_energy_of_free_electrons_eV": 4.28, "least_unscreened_plasma_energy_over_polarisations_eV": 4.08, "polarisation_of_plasmon_and_onset": "none, as they are those of the mean ε", "lowest_plasmon_eV": 13.35, "interband_onset_eV": null, "reflectance_percent": {"450 nm": 54, "550 nm": 55, "633 nm": 61, "650 nm": 62}, "permittivity_at_633_nm": {"ε1": -10, "ε2": 17}, "interband_ε2": {"0.5 eV": 52, "0.75 eV": 42, "1 eV": 29, "1.25 eV": 32, "1.5 eV": 35, "2 eV": 16, "3 eV": 12, "5 eV": 6.9}, "plasmonic_quality_−ε1/ε2_at_633_nm": 0.6, "colour_CIELAB": {"L*": 80, "a*": 3, "b*": 3, "C*": 4}, "sunlight_absorbed_by_an_opaque_piece_percent": 38, "daylight_through_a_10_nm_film_percent": 30, "width_of_hyperbolic_range_eV": 0.0, "absorption_of_a_small_sphere_in_water_um2_per_um3": {"400 to 700 nm": 18, "700 to 1350 nm": 5.0}, "mean_interband_ε2_from_800_to_2500_nm": 36}, "ground_state": {"method": "r²SCAN", "program": "dft", "energy_above_hull_meV_per_atom": 24, "magnetic_order": "none"}, "notes_on_the_results": {"notes": ["The free electrons' plasma energy is 4.28 eV (4.4 across c and 4.1 along c). With the transitions between bands, the lowest plasmon lies at 13.35 eV, where the mean ε₁ rises through zero and ε₂, with the free electrons' part, is 0.51.", "The mean ε₂ of the transitions between bands is already over 1 at 0.3 eV, the lowest energy that is looked at, so no onset is given. A clear window, in which it stays under 1 just above the plasmon, is looked for only where the plasmon lies under 5 eV.", "At 633 nm, by axis, ε is −14 + 21i across c and −1.3 + 8.7i along c. Depending on the polarisation, it reflects 70% across c and 43% along c, a contrast of 26 points by the unrounded values.", "The absorption of a small sphere of it in water has no strong, clear peak between 0.5 and 5 eV, but rises to 77 μm² per μm³ by 5 eV. The sphere's plasmon needs ε₁ near −3.5 and a small ε₂.", "From 2.08 eV to 3.12 eV, ε₁ is negative for one polarisation and positive for another, and that is the widest of several such stretches. But to count as hyperbolic it has to be larger in size than ε₂ in both, and no such range is 0.05 eV wide. Within that stretch it comes nearest at 2.56 eV, where ε is −8.7 + 12i across c and 6.0 + 7.9i along c.", "The remaining notes are on the crystal's structure and ground state.", "The crystal lies 24 meV per atom above another structure of this formula, one from Alexandria in space group Cm."]}, "run_times": {"this_property": ["r²SCAN single point with independent-particle optics (12 atoms, 320 k-points, 178 bands, k·p interpolation between the k-points): 1.9 min on 4 vCPUs (AMD EPYC)."]}}